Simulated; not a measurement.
{"material": "RhTe₂ on 6H-SiC(0001)", "family": "contacts to silicon carbide", "design": {"semiconductor": "6H-SiC", "face": "(0001)", "contact": "RhTe2"}, "name": "RhTe₂ on 6H-SiC(0001)", "semiconductor": "6H-SiC", "semiconductor_face": "(0001)", "contact": "RhTe2", "contact_structure": "relaxed from COD 1538719", "contact_space_group": "P-3m1", "spin": "none, so any magnetic order is left out", "terminating_element": null, "segregated_element": null, "method": "Periodic cells of alternating semiconductor and contact, each with two interfaces and its own orientation of the contact, which takes the strain. The learned potential PET-MAD chose each cell's endings and arrangement. Our DFT code then relaxed all but the semiconductor's middle in r²SCAN (PAW, 480 eV). A barrier joins r²SCAN's Fermi level to the bulk's HSE06 band edges through the electrostatic potential in that middle, with spin–orbit coupling in the valence edge. It is the named face's, and the interface energy is the mean of that face's and the opposite one's. The interface energy is against the bulk semiconductor and the strained contact, whose strain energy is the learned potential's, at the chemical potentials given, which are in the middle of any range that is left free, and against the pure element for any added atoms. That with no reservoir has each cell at the potentials that favour it least, of those that the two crystals allow. A relaxation has settled once its forces are under 0.12 eV/Å and the next step promises under 0.03 eV, or once they are under 0.35 eV/Å and two steps have gained under 0.03 eV.", "check_against_measurements": {"summary": "This method failed its comparison with measurements on such contacts. Against 8 published barriers of cleanly laid or reacted contacts on bare 6H-SiC, it was 0.39 eV off (root mean square), and 0.18 eV too high on average. Seven more, on oxygen-covered 3C-SiC, were 0.71 eV too low. Over all 15, the difference between two contacts was 0.51 eV off, which is worse than the 0.41 eV of predicting none, and had the right sign in only 12 of 23 pairs that differ by 0.2 eV or more. Most compounds, and interface energies, are unchecked. The calculated gaps are 0.11 to 0.14 eV under the measured ones in Hara's thesis (Kyoto University). So these values are this method's, and aren't known to be a real contact's.", "properties": {}}, "notes": ["with one cell, the barrier is that of the arrangement found, and another search could give a different one", "on this polar face the barrier is rough, as the potential's slope in the semiconductor's middle is followed in a straight line to the face", "every interface is clean and at 0 K; the search lets the outer 3 to 4 Å of each crystal mix, which for a reactive metal can take up most or all of the contact, as that may be only 11 Å thick", "the search is short and can miss the lowest arrangement, and the barriers have no image lowering or band bending", "the k-mesh is shifted to leave out the zone's centre, so states at a band's very edge aren't sampled; a negative barrier means that the Fermi level lies in the band, and its size is rough", "VASP supplied the band edges' small steps from the k-mesh to the true extrema, and the spin–orbit shift", "the search could add or remove outer atoms, so the element that meets the contact needn't be the one that usually ends this face"], "electron_barrier_eV": 1.1, "hole_barrier_eV": 1.81, "hse06_band_gap_eV": 2.91, "interface_energy_J_per_m2": 0.86, "interface_energy_with_no_reservoir_J_per_m2": 1.66, "values_are": "means over the cells", "cells_without_a_result": 0, "barrier_standard_error_eV": 0.27, "barrier_standard_error_is": "from the 0.27 eV by which such a contact's cells usually scatter", "chemical_potentials_against_the_elements_eV": {"Si": -0.36, "C": -0.36, "Rh": -0.65, "Te": -0.33}, "cells": [{"contact_face": "(0001)", "contact_strains_percent": [3.4, 3.4], "area_angstrom2": 57.4, "formula": "C56Rh17Si63Te24", "electron_barrier_eV": 1.1, "hole_barrier_eV": 1.81, "interface_energy_J_per_m2": 0.86, "rough_electron_barrier_at_the_opposite_face_eV": 1.25, "k_mesh": [4, 4, 1], "largest_force_eV_per_angstrom": 0.12, "relaxation_settled": true, "thickest_mixed_layer_angstrom": 0.0, "contact_atoms": 41, "contact_atoms_over_3.6_angstrom_from_the_semiconductors": 24, "structure_from_the_learned_potential": {"lattice_angstrom": [[-1.538, 7.993, 0.0], [-6.153, -5.329, 0.0], [2.556, 3.333, 39.343]], "species": ["Te", "Te", "Te", "Te", "Rh", "Rh", "Rh", "Rh", "Rh", "Rh", "Si", "Si", "Si", "Si", "Si", "Si", "Si", "C", "C", "C", "C", "C", "C", "C", "Si", "Si", "Si", "Si", "Si", "Si", "Si", "C", "C", "C", "C", "C", "C", "C", "Si", "Si", "Si", "Si", "Si", "Si", "Si", "C", "C", "C", "C", "C", "C", "C", "Si", "Si", "Si", "Si", "Si", "Si", "Si", "C", "C", "C", "C", "C", "C", "C", "Si", "Si", "Si", "Si", "Si", "Si", "Si", "C", "C", "C", "C", "C", "C", "C", "Si", "Si", "Si", "Si", "Si", "Si", "Si", "C", "C", "C", "C", "C", "C", "C", "Si", "Si", "Si", "Si", "Si", "Si", "Si", "C", "C", "C", "C", "C", "C", "C", "Si", "Si", "Si", "Si", "Si", "Si", "Si", "C", "C", "C", "C", "C", "C", "C", "Si", "Si", "Si", "Si", "Si", "Si", "Si", "Rh", "Rh", "Te", "Te", "Te", "Rh", "Te", "Te", "Te", "Te", "Te", "Rh", "Rh", "Rh", "Rh", "Te", "Te", "Te", "Te", "Te", "Te", "Te", "Te", "Rh", "Rh", "Rh", "Rh", "Te", "Te", "Te", "Te"], "cartesian_positions_angstrom": [[-2.871, 1.9, -13.139], [-6.806, 3.244, -12.864], [-5.714, -0.373, -12.758], [-3.814, 5.742, -12.605], [-4.984, 1.882, -11.479], [-4.667, -2.628, -11.299], [-1.527, 6.372, -11.234], [-1.14, 1.251, -11.223], [-3.398, -0.255, -11.17], [-2.82, 3.736, -11.145], [-4.768, 4.106, -9.916], [-3.076, 1.768, -9.851], [-1.531, -0.643, -9.819], [-1.208, 4.579, -9.73], [-4.998, -0.98, -9.677], [-6.323, 2.055, -9.593], [-5.786, -3.793, -9.591], [-4.623, 4.413, -7.964], [-3.081, 1.775, -7.938], [-1.544, -0.859, -7.927], [-1.526, 4.465, -7.859], [-4.628, -0.901, -7.828], [-6.131, -3.538, -7.789], [-6.157, 1.742, -7.776], [-3.089, 5.328, -7.322], [-3.088, 0.006, -7.271], [-1.544, 2.677, -7.268], [-4.604, 2.661, -7.247], [-4.584, -2.672, -7.214], [-0.009, -0.003, -7.192], [-6.154, -0.016, -7.171], [-4.601, -2.67, -5.332], [-6.154, -0.006, -5.306], [-3.079, 0.005, -5.366], [-4.61, 2.666, -5.354], [-0.009, -0.005, -5.32], [-1.544, 2.667, -5.364], [-3.088, 5.335, -5.394], [-6.156, -3.55, -4.717], [-1.552, 4.442, -4.723], [-4.609, -0.89, -4.71], [-6.151, 1.777, -4.708], [-1.548, -0.893, -4.722], [-3.074, 1.777, -4.722], [-4.605, 4.44, -4.719], [-6.153, -3.553, -2.831], [-1.538, 4.441, -2.831], [-4.615, -0.888, -2.831], [-6.153, 1.776, -2.831], [-1.538, -0.888, -2.831], [-3.077, 1.776, -2.831], [-4.615, 4.441, -2.831], [-1.538, 0.888, -2.204], [-3.077, 3.553, -2.204], [-6.153, -1.776, -2.204], [-1.538, 6.217, -2.204], [-3.077, -1.776, -2.204], [-4.615, 0.888, -2.204], [-6.153, 3.553, -2.204], [-1.538, 0.888, -0.317], [-3.077, 3.553, -0.317], [-6.153, -1.776, -0.317], [-1.538, 6.217, -0.317], [-3.077, -1.776, -0.317], [-4.615, 0.888, -0.317], [-6.153, 3.553, -0.317], [-4.615, -2.664, 0.314], [-6.153, 0.0, 0.314], [-3.077, 0.0, 0.314], [-4.615, 2.664, 0.314], [0.0, 0.0, 0.314], [-1.538, 2.664, 0.314], [-3.077, 5.329, 0.314], [-4.615, -2.664, 2.206], [-6.153, 0.0, 2.206], [-3.077, 0.0, 2.206], [-4.615, 2.664, 2.206], [0.0, 0.0, 2.206], [-1.538, 2.664, 2.206], [-3.077, 5.329, 2.206], [-1.538, 0.888, 2.831], [-3.077, 3.553, 2.831], [-6.153, -1.776, 2.831], [-1.538, 6.217, 2.831], [-3.077, -1.776, 2.831], [-4.615, 0.888, 2.831], [-6.153, 3.553, 2.831], [-1.538, 0.888, 4.722], [-3.078, 3.555, 4.723], [-6.153, -1.774, 4.723], [-1.539, 6.217, 4.721], [-3.077, -1.775, 4.724], [-4.615, 0.888, 4.719], [-6.152, 3.554, 4.721], [-6.152, -3.551, 5.343], [-1.54, 4.441, 5.347], [-4.614, -0.886, 5.347], [-6.153, 1.776, 5.339], [-1.538, -0.889, 5.347], [-3.077, 1.777, 5.341], [-4.617, 4.443, 5.35], [-6.152, 1.777, 7.227], [-3.078, 1.778, 7.228], [-6.151, -3.549, 7.233], [-1.541, 4.438, 7.246], [-4.614, -0.881, 7.247], [-1.535, -0.888, 7.247], [-4.621, 4.444, 7.253], [-6.157, 0.009, 7.857], [-7.679, 2.673, 7.859], [-3.078, 5.327, 7.863], [-3.071, 0.014, 7.864], [-4.616, 2.655, 7.863], [-1.54, 2.65, 7.867], [-4.628, -2.657, 7.873], [-7.672, 2.675, 9.741], [-1.542, 2.636, 9.75], [-4.626, 2.652, 9.75], [-6.16, 0.011, 9.766], [-3.059, 0.027, 9.773], [-4.638, -2.641, 9.794], [-3.078, 5.318, 9.81], [-1.509, -0.866, 10.328], [-4.651, 4.422, 10.332], [-1.517, 4.394, 10.336], [-4.602, -0.847, 10.345], [-6.161, 1.787, 10.454], [-6.176, -3.566, 10.5], [-3.086, 1.811, 10.5], [-6.175, 1.757, 12.752], [-3.235, 2.047, 12.833], [-5.038, 4.105, 12.853], [-1.096, -0.711, 12.861], [-4.488, -0.251, 12.866], [-6.193, -3.709, 12.852], [-1.392, 3.862, 12.86], [-5.937, -3.849, 15.7], [-2.818, -1.27, 15.854], [-6.661, 0.16, 15.765], [-3.527, 2.662, 15.716], [-2.029, 0.946, 17.056], [-5.15, -1.648, 17.012], [-2.795, 4.946, 16.988], [-5.88, 2.36, 16.974], [-1.281, 3.187, 18.339], [-4.377, 0.575, 18.302], [-2.007, 7.16, 18.297], [-5.123, 4.574, 18.291], [-5.85, -3.903, 21.071], [-2.771, -1.243, 21.062], [-6.625, 0.087, 21.059], [-3.548, 2.749, 21.064], [-2.006, 0.974, 22.354], [-5.074, -1.685, 22.345], [-2.785, 4.974, 22.342], [-5.858, 2.308, 22.349], [-1.249, 3.208, 23.597], [-4.318, 0.537, 23.609], [-2.016, 7.194, 23.611], [-5.086, 4.531, 23.616]]}, "structure_relaxed_in_r2scan": {"lattice_angstrom": [[-1.538, 7.993, 0.0], [-6.153, -5.329, 0.0], [2.838, 3.326, 39.556]], "species": ["Te", "Te", "Te", "Te", "Rh", "Rh", "Rh", "Rh", "Rh", "Rh", "Si", "Si", "Si", "Si", "Si", "Si", "Si", "C", "C", "C", "C", "C", "C", "C", "Si", "Si", "Si", "Si", "Si", "Si", "Si", "C", "C", "C", "C", "C", "C", "C", "Si", "Si", "Si", "Si", "Si", "Si", "Si", "C", "C", "C", "C", "C", "C", "C", "Si", "Si", "Si", "Si", "Si", "Si", "Si", "C", "C", "C", "C", "C", "C", "C", "Si", "Si", "Si", "Si", "Si", "Si", "Si", "C", "C", "C", "C", "C", "C", "C", "Si", "Si", "Si", "Si", "Si", "Si", "Si", "C", "C", "C", "C", "C", "C", "C", "Si", "Si", "Si", "Si", "Si", "Si", "Si", "C", "C", "C", "C", "C", "C", "C", "Si", "Si", "Si", "Si", "Si", "Si", "Si", "C", "C", "C", "C", "C", "C", "C", "Si", "Si", "Si", "Si", "Si", "Si", "Si", "Rh", "Rh", "Te", "Te", "Te", "Rh", "Te", "Te", "Te", "Te", "Te", "Rh", "Rh", "Rh", "Rh", "Te", "Te", "Te", "Te", "Te", "Te", "Te", "Te", "Rh", "Rh", "Rh", "Rh", "Te", "Te", "Te", "Te"], "cartesian_positions_angstrom": [[-2.858, 2.002, -13.202], [-6.879, 3.209, -12.799], [-5.643, -0.312, -12.83], [-3.805, 5.765, -12.632], [-4.997, 1.871, -11.446], [-4.616, -2.688, -11.285], [-1.519, 6.254, -11.24], [-1.189, 1.43, -11.223], [-3.371, -0.248, -11.171], [-2.88, 3.76, -11.128], [-4.749, 4.139, -9.842], [-3.129, 1.764, -9.844], [-1.441, -0.563, -9.873], [-1.202, 4.515, -9.732], [-4.962, -1.016, -9.688], [-6.362, 2.02, -9.607], [-5.817, -3.802, -9.587], [-4.624, 4.418, -7.929], [-3.087, 1.777, -7.934], [-1.528, -0.846, -7.957], [-1.519, 4.452, -7.869], [-4.62, -0.911, -7.836], [-6.126, -3.543, -7.776], [-6.153, 1.743, -7.782], [-3.073, 5.34, -7.33], [-3.079, 0.003, -7.288], [-1.542, 2.67, -7.268], [-4.607, 2.654, -7.236], [-4.59, -2.671, -7.203], [-0.003, -0.005, -7.186], [-6.147, -0.022, -7.185], [-4.602, -2.672, -5.324], [-6.149, -0.008, -5.312], [-3.079, 0.005, -5.37], [-4.609, 2.665, -5.344], [-0.007, -0.007, -5.315], [-1.543, 2.666, -5.359], [-3.084, 5.342, -5.39], [-6.157, -3.55, -4.718], [-1.548, 4.442, -4.729], [-4.607, -0.893, -4.714], [-6.15, 1.773, -4.711], [-1.55, -0.888, -4.724], [-3.072, 1.776, -4.724], [-4.603, 4.442, -4.72], [-6.153, -3.553, -2.831], [-1.538, 4.441, -2.831], [-4.615, -0.888, -2.831], [-6.153, 1.776, -2.831], [-1.538, -0.888, -2.831], [-3.077, 1.776, -2.831], [-4.615, 4.441, -2.831], [-1.538, 0.888, -2.204], [-3.077, 3.553, -2.204], [-6.153, -1.776, -2.204], [-1.538, 6.217, -2.204], [-3.077, -1.776, -2.204], [-4.615, 0.888, -2.204], [-6.153, 3.553, -2.204], [-1.538, 0.888, -0.317], [-3.077, 3.553, -0.317], [-6.153, -1.776, -0.317], [-1.538, 6.217, -0.317], [-3.077, -1.776, -0.317], [-4.615, 0.888, -0.317], [-6.153, 3.553, -0.317], [-4.615, -2.664, 0.314], [-6.153, 0.0, 0.314], [-3.077, 0.0, 0.314], [-4.615, 2.664, 0.314], [0.0, 0.0, 0.314], [-1.538, 2.664, 0.314], [-3.077, 5.329, 0.314], [-4.615, -2.664, 2.206], [-6.153, 0.0, 2.206], [-3.077, 0.0, 2.206], [-4.615, 2.664, 2.206], [0.0, 0.0, 2.206], [-1.538, 2.664, 2.206], [-3.077, 5.329, 2.206], [-1.538, 0.888, 2.831], [-3.077, 3.553, 2.831], [-6.153, -1.776, 2.831], [-1.538, 6.217, 2.831], [-3.077, -1.776, 2.831], [-4.615, 0.888, 2.831], [-6.153, 3.553, 2.831], [-1.536, 0.887, 4.72], [-3.079, 3.552, 4.721], [-6.153, -1.773, 4.721], [-1.542, 6.216, 4.719], [-3.077, -1.776, 4.721], [-4.614, 0.888, 4.717], [-6.152, 3.553, 4.719], [-6.151, -3.55, 5.344], [-1.541, 4.44, 5.347], [-4.613, -0.886, 5.349], [-6.154, 1.775, 5.339], [-1.539, -0.89, 5.35], [-3.076, 1.774, 5.344], [-4.616, 4.443, 5.351], [-6.151, 1.773, 7.222], [-3.078, 1.773, 7.225], [-6.149, -3.548, 7.226], [-1.543, 4.437, 7.238], [-4.613, -0.878, 7.244], [-1.531, -0.892, 7.245], [-4.624, 4.441, 7.248], [-6.16, 0.004, 7.861], [-7.677, 2.673, 7.859], [-3.079, 5.32, 7.869], [-3.066, 0.01, 7.873], [-4.614, 2.653, 7.865], [-1.54, 2.648, 7.865], [-4.628, -2.653, 7.877], [-7.674, 2.673, 9.734], [-1.54, 2.636, 9.737], [-4.623, 2.656, 9.745], [-6.16, 0.002, 9.764], [-3.05, 0.024, 9.782], [-4.638, -2.638, 9.792], [-3.076, 5.311, 9.809], [-1.501, -0.877, 10.33], [-4.654, 4.423, 10.327], [-1.516, 4.385, 10.343], [-4.597, -0.846, 10.349], [-6.159, 1.782, 10.434], [-6.179, -3.566, 10.492], [-3.081, 1.818, 10.503], [-6.122, 1.841, 12.723], [-3.273, 2.056, 12.849], [-5.067, 4.168, 12.853], [-1.023, -0.79, 12.853], [-4.545, -0.2, 12.875], [-6.226, -3.739, 12.846], [-1.402, 3.802, 12.865], [-5.992, -4.056, 15.728], [-2.88, -1.509, 15.925], [-6.72, -0.134, 15.869], [-3.576, 2.471, 15.733], [-2.091, 0.726, 17.074], [-5.205, -1.902, 17.09], [-2.853, 4.706, 17.071], [-5.942, 2.121, 16.984], [-1.357, 2.899, 18.435], [-4.458, 0.333, 18.352], [-2.071, 6.923, 18.365], [-5.189, 4.286, 18.378], [-5.846, -3.814, 21.122], [-2.759, -1.174, 21.133], [-6.613, 0.17, 21.122], [-3.534, 2.837, 21.106], [-2.004, 1.032, 22.439], [-5.074, -1.628, 22.428], [-2.788, 5.034, 22.428], [-5.863, 2.363, 22.408], [-1.271, 3.242, 23.692], [-4.33, 0.592, 23.685], [-2.011, 7.251, 23.693], [-5.091, 4.564, 23.702]]}}], "notes_on_the_results": {"notes": ["the search could add or remove atoms at the chemical potentials given, as if from a reservoir, and the interface energy includes what that gained; had the two crystals been their only source, with pure elements left over, the same cells would give 1.66 J/m², or less if those elements reacted in turn"]}, "run_times": ["structure search with the learned potential PET-MAD, 2 runs (160 to 175 atoms): 1,056 to 1,125 s each on 16 vCPUs (AMD EPYC).", "r²SCAN relaxation in our DFT code (160 atoms): 426 s on 16 vCPUs (AMD EPYC).", "r²SCAN single point in our DFT code (160 atoms): 655 s on 16 vCPUs (AMD EPYC)."]}